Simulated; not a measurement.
{"formula": "Bi2P4O13", "space_group": "C2/c", "property": "point defect", "of": {"defect": "N on O's site", "site": ["O", "4e", 0, 0.267, 0.25]}, "method": {"name": "HSE06 supercell at one k-point, with the atoms held where r²SCAN left them after a search in PBEsol, and corrected for its size", "program": "VASP 6.6.1, with our DFT code for the band gap and the permittivities, and pydefect 0.10.1 for the correction"}, "notes": ["Each charge's spin was chosen at a k-point that splits degenerate levels, and in PBEsol unless another came close there, so a higher one may be the true one. Only the nearest neighbours are listed, so longer bonds may be left out.", "The remaining notes are on the crystal's structure and ground state.", "With spin–orbit coupling a gap in r²SCAN is usually too narrow, so it needn't be nearer the real one than the gap without."], "caution": "Some of these results are doubtful; see the notes after them.", "values": {"host_band_gap_eV": 6.33, "stable_charges": [1, 0, -1], "transition_levels": [{"charges": "+1/0", "above_valence_band_eV": 0.58, "below_conduction_band_eV": 5.75}, {"charges": "0/-1", "above_valence_band_eV": 1.88, "below_conduction_band_eV": 4.45}]}, "structure": {"cell": {"a": 12.035, "b": 6.906, "c": 13.291, "beta": 106.4}, "sites": [["Bi", "8f", 0.1963, -0.0003, 0.0597], ["P", "8f", 0.0105, 0.3569, 0.3632], ["P", "8f", 0.2303, 0.4942, 0.1592], ["O", "4e", 0, 0.267, 0.25], ["O", "8f", 0.0018, 0.1941, 0.4343], ["O", "8f", 0.0966, 0.4994, 0.1569], ["O", "8f", 0.112, 0.4926, 0.3935], ["O", "8f", 0.1999, 0.0061, 0.7272], ["O", "8f", 0.2476, 0.1802, 0.9025], ["O", "8f", 0.249, 0.3276, 0.5988]], "relaxed_in": "r²SCAN", "starting_structure": "a measured one from the Crystallography Open Database"}, "ground_state": {"method": "r²SCAN", "program": "our DFT code", "energy_above_hull_meV_per_atom": 0, "magnetic_order": "none"}, "notes_on_the_results": {"notes": ["Charges from +1 to −1 were calculated, in a supercell of 114 atoms whose images lie 12.0 Å apart. There, at one mean-value k-point, away from Γ, VASP relaxed twelve defect structures with PBEsol, and then, with r²SCAN, the best at each charge that the defect held. A relaxation stops, often at its first step in the second functional, once it is predicted to gain under 4 meV more in the first or 8 meV in the second, and that gain is counted. One that runs out of steps may have up to 50 meV left. The size correction (after Kumagai and Oba) uses a static permittivity of 10.0 to 17.5 by axis. Of three sites it is on the one that is lowest at a charge of −1, by 0.69 and 1.02 eV in PBEsol. Its other charges were started only there, and on another site its levels may differ. Of the seven sites that O has, only three were calculated.", "VASP then ran HSE06 on three of the defect's structures and on the perfect cell, with the atoms held. Those are the states that were stable in r²SCAN or might become so, and the hybrid hasn't tested any other charge. The valence-band top is the perfect cell's highest level, moved by r²SCAN's step from its k-point to the true top, and the gap of 6.3 eV is HSE06's by our DFT code. These values leave out spin–orbit coupling, which narrows the ground state's gap by 1.00 eV.", "As the Fermi level rises through the gap, the defect's charge goes from +1 to 0, then −1. (+1/0) lies 0.58 eV above the valence-band top and 5.75 eV below the conduction-band bottom. (0/−1) lies 1.88 eV above the valence-band top and 4.45 eV below the conduction-band bottom.", "Counting from the valence-band top, the study from r²SCAN's energies, in the same gap, has (+1/0) at 0.80 eV; (0/−1) at 1.95 eV.", "At a charge of −1, it has 2 P at 1.56 Å, where O had 2 P at 1.60 Å. At a charge of 0, with one unpaired electron and 69% of the atoms' spin on one N, it has 2 P at 1.64 Å, where O had 2 P at 1.60 Å. At a charge of +1, with two unpaired electrons and 62% of the atoms' spin on one N, it has 2 P at 1.69 Å, where O had 2 P at 1.60 Å.", "At a charge of +1, HSE06 leaves a force of 1.0 eV/Å, net of any in the perfect cell, on an atom, so that state might gain up to some tenths of an eV by relaxing.", "In the study in r²SCAN, the last hole at a charge of +1 is bound hardly more deeply, if at all, than one that traps itself in the perfect crystal, which gains 0.93 eV with its self-interaction avoided. So it may belong or pass to the host, and that charge may not be stable. In such a compound of Bi, HSE06's gap may be too wide as well as too narrow, and the levels' depths err with it.", "The remaining notes are on the crystal's structure and ground state.", "Without spin–orbit coupling, a wide gap in r²SCAN of an oxide of Bi is typically within about 10% of the measured edge of absorption."], "on_the_method": {"known_error": "Only two deep acceptors' levels were checked, which were 0.06 and 0.13 eV deeper than measured."}}, "run_times": {"this_property": ["Our DFT code, r²SCAN single point (38 atoms, 24 k-points): 23 s on 4 vCPUs (AMD EPYC).", "Our DFT code, r²SCAN single point (38 atoms, 72 k-points): 15 s on 16 vCPUs (AMD EPYC).", "Our DFT code, HSE06 single point with band energies (38 atoms, 15 k-points, bands at 5 k-points): 4.8 min on 16 vCPUs (AMD EPYC).", "Our DFT code, r²SCAN single point with band energies (38 atoms, 50 k-points, bands at 4 k-points): 34 s on 4 vCPUs (Intel Xeon 6975P-C).", "Our DFT code, r²SCAN DFPT Γ-point phonons, permittivity and Born charges with their ground state (38 atoms, 24 k-points, further k-points of its own for the field's response): 2.4 min on 16 vCPUs (AMD EPYC).", "pydefect, finite-size charge corrections, 14 runs: 2 to 3 s each on 4 vCPUs, summing to 30 s.", "Its runs, timed or not, include those on the perfect crystal, and the semilocal search for the defect's structures."]}}